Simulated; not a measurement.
{"formula": "IrTeSe", "space_group": "P3m1", "property": "electric field gradients and quadrupole couplings", "method": {"name": "r²SCAN+rVV10", "program": "our DFT code", "known_error": "These runs use's own PAW data, which differ from the ground state's."}, "notes": ["The gradients are for atoms at rest. Vzz is the tensor's principal value of largest size. A coupling is the size of eQVzz/h, for the isotope's tabulated quadrupole moment Q (Stone, IAEA, INDC(NDS)-0833, 2021).", "Spin–orbit coupling is left out, which can move the gradients at and beside Ir and Te. In our tests it moved some heavy elements' by next to nothing, and Bi's in Bi₂Se₃ by over half."], "caution": "Some of these results are doubtful; see the notes after them.", "values": {"sites": {"Ir": {"Vzz_1e21_V_per_m2": 5.82, "asymmetry": 0.0, "Vzz_axis": "along c", "isotope": "191Ir", "quadrupole_coupling_size_MHz": 115, "highest_NQR_line_MHz": 57.4}, "Te": {"Vzz_1e21_V_per_m2": -7.86, "asymmetry": 0.0}, "Se": {"Vzz_1e21_V_per_m2": 3.53, "asymmetry": 0.0}}}, "structure": {"cell": {"a": 3.811, "c": 5.243}, "sites": [["Ir", "1a", 0, 0, 0], ["Te", "1b", "1/3", "2/3", 0.2719], ["Se", "1c", "2/3", "1/3", 0.7625]], "relaxed_in": "r²SCAN+rVV10", "starting_structure": "a calculated one from the Alexandria database"}, "ground_state": {"method": "r²SCAN+rVV10", "program": "our DFT code", "energy_above_hull_meV_per_atom": 96, "magnetic_order": "none"}, "repeats": [{"of": "a calculation of field gradients", "report": ["Electric field gradients at Ir, by VASP in r²SCAN+rVV10, for the crystal at rest. Vzz is the tensor's principal value of largest size, in 10²¹ V/m², and η its asymmetry. C_Q is the size of eQVzz/h, for ¹⁹¹Ir, which has spin 3/2 and Q = +816 mb. Every atom is held where it was in our DFT code's calculation of the field gradients.", "Ir: Vzz = +5.97 along c and η = 0, so ¹⁹¹Ir has C_Q = 118 MHz and its NQR line at 58.9 MHz.", "Vzz at other sites: Te −7.29, Se +3.18.", "Spin–orbit coupling is left out, which can move the gradients at and beside Ir and Te.", "The number of sites follows from the structure, which the repeat holds, so it isn't checked.", "In our repeats of about 150 crystals, VASP's gradients of over 10²¹ V/m² at Os to Hg differed in size from those of our DFT code by a median 19%, and were the larger four times in five."]}], "notes_on_the_results": {"notes": ["By Löwdin's projections in our DFT code, Ir's d orbitals hold 8.03 electrons, and dxy + dx²−y² − (dxz + dyz)/2 − dz² is +0.01, with z along the axis of Vzz. These counts move charge from anions to cations, so they compare only between sites with like neighbours, and to about 0.03 electron. A positive imbalance makes Vzz more positive, but uneven p orbitals, which aren't counted, often outweigh it.", "The gradient at Ir is less sure than the known error says.", "At Te and Se, a coarser mesh of k-points may change the gradient by up to a quarter, or by 0.04 × 10²¹ V/m² where it is small."]}, "run_times": {"this_property": ["Our DFT code, r²SCAN+rVV10 single point with electric field gradients (3 atoms, 17,661 k-points): 1.9 min on 4 vCPUs (Intel Xeon).", "Our DFT code, r²SCAN+rVV10 single point with electric field gradients on a coarser k-mesh as a check (3 atoms, 6,174 k-points): 92 s on 4 vCPUs (Intel Xeon).", "Our DFT code, r²SCAN+rVV10 single point (3 atoms, 3,900 k-points): 42 s on 4 vCPUs (Intel Xeon).", "Together these used 17 vCPU-minutes."]}}